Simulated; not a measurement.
{"formula": "RbAgBiBr6", "space_group": "C2", "property": "Bader charges", "method": {"name": "r²SCAN+rVV10, with Bader's analysis of the density", "program": "our DFT code", "known_error": "In our tests on over 100 crystals, our DFT code's and VASP's mean charges of an element differed by 0.01 e in the median, and by about 0.3 e at most, in perchlorates, where our DFT code's match a calculation with all the electrons."}, "notes": ["Sites are numbered by element in the order of the structure's list, and are given only where an element's atoms differ by 0.05 e or more.", "A Bader charge is not an oxidation state: in a salt it's usually smaller, and in an alloy it also counts how the atoms share the space.", "Our own script averages the atoms' charges, and gives any maximum of the density on a bond between two like atoms of a non-metal or metalloid to those atoms.", "The values leave out spin–orbit coupling.", "The remaining notes are on the crystal's structure and ground state.", "Without a U, the gap in r²SCAN+rVV10 of a compound with moments on an open d shell can be several times too narrow.", "r²SCAN+rVV10 can choose the wrong magnetic order, or give one to a crystal that really has none."], "structure": {"cell": {"a": 7.575, "b": 12.142, "c": 7.152, "beta": 94.93}, "sites": [["Rb", "2a", 0, 0, 0], ["Ag", "2b", 0, 0.3201, 0.5], ["Bi", "2b", 0, 0.6626, 0.5], ["Br", "4c", 0.113, 0.4717, 0.7387], ["Br", "4c", 0.1874, 0.7994, 0.755], ["Br", "4c", 0.184, 0.1715, 0.7003]], "relaxed_in": "r²SCAN+rVV10", "starting_structure": "a calculated one from the Alexandria database"}, "values": {"mean_charges_e": {"Rb": 0.86, "Ag": 0.69, "Bi": 1.53, "Br": -0.51}, "charges_of_unlike_sites_e": {"Br1": -0.48, "Br2": -0.58, "Br3": -0.48}, "mean_basin_volumes_Å3": {"Rb": 29.6, "Ag": 18.4, "Bi": 22.3, "Br": 41.0}}, "ground_state": {"method": "r²SCAN+rVV10", "program": "our DFT code", "energy_above_hull_meV_per_atom": 61, "magnetic_order": "antiferromagnetic"}, "notes_on_the_results": {"notes": ["The basins leave out 3% of the cell, where the density is under 0.001 electrons per bohr³."]}, "run_times": {"this_property": ["Our DFT code, r²SCAN+rVV10 single point with Bader charges (18 atoms, 75 k-points, spin-polarised): 2.0 min on 16 vCPUs (Intel Xeon)."]}}